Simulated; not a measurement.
{"formula": "CoPtCu", "space_group": "Pmmn", "property": "altermagnetism and spin splitting", "method": {"name": "r²SCAN", "program": "dft", "known_error": "Its classing of a given order agreed with a second analysis for all 137 antiferromagnets in our tests, so it is as sure as the calculated order and structure."}, "notes": ["The values leave out spin–orbit coupling.", "The remaining notes are on the crystal's structure and ground state.", "r²SCAN puts the magnetic metals Cr, Fe and Co too low in energy beside many of their compounds, so one that has been made can seem unstable, most of all where that element is among its competing phases.", "r²SCAN can give a metal moments that are too large, or that the real one lacks, and can choose the wrong order."], "caution": "The crystal's structure or ground state is in some doubt; see the notes after the results.", "structure": {"origin_choice": 2, "cell": {"a": 2.719, "b": 3.452, "c": 8.152}, "sites": [["Co", "2a", 0.25, 0.25, 0.072], ["Pt", "2a", 0.25, 0.25, 0.7525], ["Cu", "2a", 0.25, 0.25, 0.4228]], "relaxed_in": "r²SCAN", "starting_structure": "a calculated one from the Alexandria database"}, "values": {"is_altermagnet": false, "largest_spin_moment_within_a_sphere_μB": 2.16}, "ground_state": {"method": "r²SCAN", "program": "dft", "energy_above_hull_meV_per_atom": 61, "magnetic_order": "antiferromagnetic", "kind_of_order_is_decided_in_this_method": false}, "notes_on_the_results": {"notes": ["In the calculated order, spins are parallel out to 7.11 Å, and opposed in all of the Co–Co pairs at 7.32 Å and in none at 7.42 Å. The real crystal's pattern can be another.", "It isn't an altermagnet, since a translation takes one spin's atoms to the other's, which makes the two spins' bands the same at every k-point. None of the orders that were searched is one.", "The remaining notes are on the crystal's structure and ground state.", "The magnetic order is undecided, since the lowest states are too close to rank with confidence."]}}